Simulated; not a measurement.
{"material": "amorphous Ti₅₁La₃₀Ba₁₂Zr₇ oxide", "family": "optical oxide films and glasses", "design": {"base": "Ti", "second": "Zr", "second_percent": 7, "third": "La", "third_percent": 30, "fourth": "Ba", "fourth_percent": 12}, "nominal_atomic_percent": {"Ba": 4.4, "La": 10.99, "O": 63.37, "Ti": 18.68, "Zr": 2.56}, "method": "One cell of this glass, which learned potentials quenched from the melt and DFT then relaxed. One cell's values scatter about the glass's. Springs kept the hot anions from pairing. So fast a quench leaves more disorder than a real glass has, and the composition may really crystallise or unmix. VASP then calculated the cells in r²SCAN+rVV10 at one k-point, without spin. A cell counts as relaxed if no force is over 0.15 eV/Å. A learned potential proposes how the ions follow a strain or a field, and directions in which it slides are pinned. That can leave one cell's modulus a fifth too high. The moduli are Voigt's averages, an upper bound. Neighbours are counted within 1.32 times the cation's usual distance to its three nearest anions, and their means are over the cations. The mean bond length averages each kind of bond's median. The formation energy is from the elements' crystals and molecules, whose runs had their own cutoff and k-meshes, with no correction. The electrons' responses are plain r²SCAN's. The spectrum is of independent electrons on a finer mesh, with the empty bands raised by HSE06's shift. Tauc's line is fitted where α is 30,000 to 200,000 per cm, and no gap is given where it ends well below the cells' lowest transitions. The index is at 633 nm, from ε∞ in a finite field, with that spectrum's dispersion.", "check_against_measurements": {"summary": "Against measurements on dense films and bulk glasses of oxides and oxynitrides, this method's mean error, and its root-mean-square error in a change, were: density 1% low and 5% (45 cases); Young's modulus 18% low and 21% (29 cases); index 1% high and 3% (34 cases); dielectric constant κ 3% low and 37% (76 cases); Tauc gap 13% low and 23% (31 cases, and 1 with no value). Over amorphous materials of all sorts, they were 1% high and 2% for 50 bond lengths, and 1% high and 13% for 53 coordination numbers. No formation energy or thermal conductivity was compared.", "properties": {"density": {"bar": "met", "least_change_taken_as_resolved": "12%"}, "Young's modulus": {"bar": "missed, with an error in a change of 21% (23% among films), against a bar of 11% and 64% for predicting no change", "least_change_taken_as_resolved": "26%"}, "refractive index": {"bar": "missed, with an error in a change of 4.1% among films, against a bar of 3.5% and 19% for predicting no change", "least_change_taken_as_resolved": "7%"}, "dielectric constant κ": {"bar": "missed, with an error in a change of 37% (45% among films), against a bar of 15% and 90% for predicting no change", "least_change_taken_as_resolved": "57%"}, "Tauc gap": {"bar": "missed, with an error in a change of 23%, against a bar of 9% and 39% for predicting no change", "least_change_taken_as_resolved": "26%"}, "mean bond length": {"bar": "missed, with an error in a change of 2.7% among films, against a bar of 2% and 22% for predicting no change", "least_change_taken_as_resolved": "4%"}, "mean coordination number": {"bar": "missed, with an error in a change of 13% (15% among films), against a bar of 10% and 69% for predicting no change", "least_change_taken_as_resolved": "17%"}}}, "known_limit": "In the comparison with measurements, five of nine films with much La or Zr had a calculated κ of 1.6 to 1.8 times the measured one, though two of LaLuO₃ had a third too little. So a rise in κ that comes from adding either may not be real.", "atoms_in_the_cell": {"Ba": 4, "La": 10, "O": 61, "Ti": 18, "Zr": 3}, "density_g_per_cm3": 4.977, "youngs_modulus_gpa": 86.073, "mean_coordination": 6.286, "mean_bond_length_angstrom": 2.28, "formation_energy_ev_per_atom": -3.524, "static_dielectric_constant": 23.294, "refractive_index": 2.134, "tauc_gap_ev": 4.392, "bulk_modulus_gpa": 80.651, "shear_modulus_gpa": 32.551, "electronic_dielectric_constant": 4.366, "hse06_gap_between_levels_at_gamma_ev": 4.396, "failures": [], "structure_from_the_learned_potential": {"cubic_cell_side_angstrom": 11.055, "positions_angstrom": {"Ba": [[10.578, 5.496, 7.843], [6.706, 5.703, 8.952], [1.843, 5.749, 0.418], [9.568, 9.591, 7.834]], "La": [[0.931, 1.823, 10.083], [5.481, 5.177, 2.709], [6.242, 9.476, 3.481], [5.595, 3.259, 5.926], [1.376, 11.001, 3.125], [1.732, 4.28, 4.178], [6.337, 10.417, 10.616], [9.374, 0.174, 1.235], [0.908, 1.381, 6.498], [10.381, 7.801, 3.506]], "O": [[8.213, 4.071, 1.011], [3.043, 1.66, 4.731], [7.156, 0.186, 2.206], [2.198, 9.08, 1.876], [7.615, 7.744, 7.117], [2.15, 10.815, 9.437], [9.636, 6.468, 5.587], [5.985, 9.733, 6.021], [3.931, 6.782, 1.67], [2.755, 10.699, 6.48], [10.339, 9.959, 2.848], [4.309, 9.536, 8.218], [9.974, 2.483, 0.182], [3.07, 1.027, 1.779], [4.784, 0.931, 9.597], [2.46, 5.859, 8.034], [5.585, 8.962, 1.203], [4.824, 0.99, 6.881], [7.682, 2.909, 4.676], [3.833, 9.999, 3.972], [8.534, 0.545, 6.368], [8.749, 3.538, 8.914], [3.368, 3.143, 10.78], [0.123, 1.807, 4.372], [9.832, 3.093, 6.353], [9.028, 2.131, 2.697], [1.516, 3.821, 6.479], [3.079, 7.64, 5.625], [8.977, 7.723, 1.441], [7.87, 5.867, 3.131], [6.987, 2.174, 7.457], [6.147, 8.255, 9.584], [1.321, 8.84, 4.341], [1.138, 4.013, 9.284], [6.515, 6.268, 0.751], [1.595, 6.419, 3.216], [7.795, 1.208, 10.606], [3.357, 8.437, 10.498], [1.541, 8.336, 7.827], [8.906, 9.641, 10.463], [9.103, 6.799, 9.65], [5.975, 0.885, 4.629], [4.483, 3.835, 8.093], [1.07, 3.179, 1.55], [5.871, 2.852, 2.547], [10.276, 5.415, 1.214], [6.449, 5.637, 5.677], [2.581, 1.984, 8.208], [8.067, 8.292, 4.363], [3.952, 4.933, 5.161], [7.002, 10.408, 8.241], [0.407, 8.1, 10.704], [5.011, 7.299, 3.98], [0.645, 0.074, 0.671], [5.021, 7.138, 7.394], [10.323, 1.22, 8.358], [10.343, 4.221, 3.577], [6.244, 3.424, 10.29], [3.422, 4.04, 2.585], [0.261, 10.172, 6.19], [4.318, 6.245, 9.992]], "Ti": [[7.917, 6.873, 5.45], [10.135, 3.671, 1.647], [8.136, 2.925, 10.544], [9.612, 8.017, 10.804], [6.134, 8.759, 7.738], [7.044, 1.797, 3.223], [2.918, 2.712, 1.475], [9.599, 2.821, 4.413], [4.956, 7.437, 0.286], [1.749, 9.132, 6.211], [6.741, 0.327, 6.67], [4.104, 0.324, 5.174], [3.585, 0.187, 8.292], [2.461, 4.031, 8.008], [4.752, 2.78, 9.598], [8.26, 5.958, 1.449], [8.897, 2.14, 7.557], [4.592, 6.552, 5.633]], "Zr": [[3.393, 7.549, 8.603], [1.742, 9.545, 11.042], [2.958, 7.91, 3.395]]}}, "structure_relaxed_by_dft": {"cubic_cell_side_angstrom": 11.055, "positions_angstrom": {"Ba": [[10.595, 5.501, 7.846], [6.714, 5.702, 8.937], [1.86, 5.754, 0.372], [9.564, 9.592, 7.832]], "La": [[0.922, 1.81, 10.094], [5.482, 5.188, 2.739], [6.227, 9.494, 3.485], [5.585, 3.262, 5.916], [1.386, 10.993, 3.133], [1.732, 4.239, 4.158], [6.337, 10.42, 10.631], [9.382, 0.18, 1.24], [0.907, 1.389, 6.482], [10.377, 7.812, 3.522]], "O": [[8.24, 4.079, 1.0], [3.01, 1.674, 4.733], [7.163, 0.178, 2.21], [2.196, 9.054, 1.881], [7.607, 7.753, 7.115], [2.149, 10.803, 9.441], [9.648, 6.509, 5.597], [5.985, 9.742, 6.03], [3.94, 6.771, 1.678], [2.739, 10.712, 6.487], [10.343, 9.972, 2.867], [4.305, 9.543, 8.218], [9.981, 2.476, 0.182], [3.063, 1.024, 1.736], [4.779, 0.934, 9.596], [2.43, 5.849, 8.129], [5.58, 8.963, 1.22], [4.818, 0.996, 6.882], [7.675, 2.896, 4.675], [3.812, 10.005, 3.999], [8.534, 0.545, 6.373], [8.761, 3.538, 8.905], [3.382, 3.174, 10.754], [0.131, 1.83, 4.341], [9.839, 3.092, 6.335], [9.015, 2.13, 2.692], [1.525, 3.842, 6.486], [3.071, 7.624, 5.646], [8.992, 7.704, 1.454], [7.863, 5.856, 3.136], [6.991, 2.174, 7.452], [6.132, 8.26, 9.592], [1.323, 8.826, 4.347], [1.108, 3.98, 9.285], [6.518, 6.262, 0.768], [1.598, 6.396, 3.236], [7.808, 1.201, 10.59], [3.365, 8.439, 10.511], [1.531, 8.337, 7.832], [8.897, 9.635, 10.473], [9.082, 6.789, 9.664], [5.95, 0.897, 4.621], [4.486, 3.839, 8.084], [1.084, 3.189, 1.543], [5.903, 2.866, 2.505], [10.305, 5.419, 1.183], [6.449, 5.628, 5.694], [2.58, 1.977, 8.198], [8.045, 8.29, 4.364], [3.965, 4.928, 5.129], [7.002, 10.411, 8.245], [0.402, 8.089, 10.711], [5.014, 7.31, 3.998], [0.649, 0.063, 0.689], [5.017, 7.143, 7.399], [10.337, 1.217, 8.343], [10.341, 4.225, 3.556], [6.265, 3.431, 10.272], [3.44, 4.009, 2.584], [0.253, 10.177, 6.173], [4.336, 6.253, 9.996]], "Ti": [[7.915, 6.879, 5.456], [10.154, 3.693, 1.637], [8.155, 2.919, 10.538], [9.606, 8.013, 10.81], [6.126, 8.771, 7.74], [7.045, 1.798, 3.216], [2.926, 2.717, 1.442], [9.597, 2.819, 4.393], [4.969, 7.44, 0.294], [1.737, 9.137, 6.22], [6.739, 0.34, 6.686], [4.088, 0.346, 5.18], [3.576, 0.189, 8.305], [2.451, 4.014, 8.028], [4.771, 2.788, 9.583], [8.256, 5.954, 1.448], [8.91, 2.14, 7.55], [4.588, 6.551, 5.639]], "Zr": [[3.395, 7.547, 8.617], [1.739, 9.536, 11.049], [2.949, 7.888, 3.393]]}}, "run_times": ["melt and quench on the learned potential PET-MAD-S 1.6 (with VASP's single points, to correct its pressure), 6 runs (96 to 103 atoms): 9,523 to 15,510 s each on 4 vCPUs (AMD EPYC).", "r²SCAN+rVV10 relaxation in VASP, 6 runs (96 to 103 atoms): 526 to 1,473 s each on 16 vCPUs (AMD EPYC).", "r²SCAN response to a field in VASP, 4 runs (96 to 103 atoms): 4,041 to 6,539 s each on 16 vCPUs (AMD EPYC).", "r²SCAN+rVV10 force constants in VASP, 4 runs (96 to 103 atoms): 996 to 2,277 s each on 16 vCPUs (AMD EPYC).", "r²SCAN+rVV10 elastic constants in VASP, 6 runs (96 to 103 atoms): 1,948 to 4,808 s each on 16 vCPUs (AMD EPYC).", "HSE06 levels in VASP, 4 runs (96 to 103 atoms): 458 to 604 s each on 16 vCPUs (AMD EPYC, Intel Xeon).", "r²SCAN optical spectrum in VASP, 4 runs (96 to 103 atoms): 1,034 to 2,429 s each on 16 vCPUs (AMD EPYC, Intel Xeon).", "r²SCAN response to a field in VASP (again, by damped steps, as the Born charges had missed their sum rule) (101 atoms): 6,771 s on 16 vCPUs (AMD EPYC)."]}